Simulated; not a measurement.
{"formula": "SrAg5F8", "space_group": "I-4m2", "property": "effective masses", "method": {"name": "r²SCAN without spin–orbit coupling or phonons, as the bare bands' conductivity masses, averaged over each edge's carriers at 300 K", "program": "The DFT code and BoltzTraP2 26.3.1"}, "notes": ["A carrier's mass is the harmonic mean over directions.", "The distance to the next band is the least at one k-point, among the states within 0.1 eV of the edge.", "The masses are averaged over magnetic domains.", "The moments are held in their order, which a real crystal may have lost at 300 K. Another order, even of nearly the same energy, can halve or double a heavy mass.", "Values are capped at 50 mₑ. A heavier mass is only rough, and the interpolation's noise can make it far too light.", "The remaining notes are on the crystal's structure and ground state.", "r²SCAN can choose the wrong magnetic order, or give one to a crystal that really has none."], "caution": "Some of these results are doubtful; see the notes after them.", "values": {"electron_mass_mₑ": 3.8, "electron_masses_by_direction_mₑ": {"in the ab plane": 2.8, "along c": 14}, "electron_density_of_states_mass_mₑ": 5.6, "effective_density_of_conduction_states_at_300_K_per_cm3": 3.4e+20, "distance_to_the_next_conduction_band_of_its_spin_eV": 1.59, "hole_mass_mₑ": 6.1, "hole_masses_by_direction_mₑ": {"in the ab plane": 4.2, "along c": "over 50"}, "hole_density_of_states_mass_mₑ": 7.4, "effective_density_of_valence_states_at_300_K_per_cm3": 5.1e+20, "distance_to_the_next_valence_band_of_its_spin_eV": 0.03}, "structure": {"cell": {"a": 7.262, "c": 7.909}, "sites": [["Ag", "2a", 0, 0, 0], ["Ag", "8i", 0.2609, 0, 0.3591], ["Sr", "2c", 0, 0.5, 0.25], ["F", "8i", 0.1857, 0, 0.6694], ["F", "8i", 0.2999, 0, 0.0279]], "relaxed_in": "r²SCAN", "starting_structure": "a calculated one from the Alexandria database"}, "ground_state": {"method": "r²SCAN", "program": "dft", "energy_above_hull_meV_per_atom": 42, "magnetic_order": "antiferromagnetic"}, "notes_on_the_results": {"notes": ["Holes: 4.19 mₑ in the ab plane and 85 along c, with a harmonic mean of 6.14. Their density-of-states mass, with all bands and valleys, is 7.40 mₑ. At the edge's own wavevector, the next band of its spin lies 0.21 eV lower. Among the states within 0.1 eV of the edge, that vertical distance falls to about 0.03 eV.", "The gap of these bands, 0.12 eV, is well under HSE06's, 0.96, so their edges may be other states than the real ones, or have other shapes.", "The magnetic cell is twice as large as the crystal's primitive cell. That folds the bands, so the next band can be the same one, brought from another wavevector.", "The remaining notes are on the crystal's structure and ground state.", "Another structure of this formula, one from Alexandria in space group I-4, lies 10 meV per atom below the crystal.", "Without a U, the gap in r²SCAN of a compound with moments on an open d shell can be several times too narrow."], "on_the_method": {"known_error": "We have no test on magnets or on bands as narrow as its electrons' and holes', whose masses depend strongly on the functional, and whose real carriers often hop as small polarons."}}, "run_times": {"this_property": ["r²SCAN single point with band energies, 8 runs (28 atoms, 256 k-points, spin-polarised): from 80 s (bands at 2 k-points) to 4.3 min (bands at 200 k-points) on 16 vCPUs (AMD EPYC), summing to 23 min.", "BoltzTraP2, band interpolation and Boltzmann transport (28 atoms, 14 bands, 334 irreducible k-points): 7 s on 4 vCPUs (AMD EPYC).", "Together these used 6.1 vCPU-hours."]}}